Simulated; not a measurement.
{"step": "SiI2* → SiI* + I*", "covered_by": "Si*, 24 in the cell, or 15.7 a nm²", "face": "TaSi₂(10-12)", "about": "Part of a network of reactions for the thermal atomic layer deposition of TaSi2 on itself. The slab was cut from the crystal at rev-vdW-DF2's lattice (a = 4.800, c = 6.586 Å), and is 7.6 Å thick, with its lowest 52% of atoms held and Si outermost. In rev-vdW-DF2 it had the lowest surface energy of 24 endings of 6 low-index faces that aren't polar, each in its smallest cell, at chemical potentials midway between those of the film's equilibria with its two neighbouring solids. In rev-vdW-DF2's tests of this slab with Cl, CO and an adatom, a finer k-mesh than the energies' moved an energy of adsorption by up to 0.009 eV (0.6%), a wider cell (where the site was the same) by 0.01 eV (0.7%), and more held layers by 0.06 eV (3.8%), where the percentages are of those energies' mean size.", "method": "Plane-wave PAW DFT in our DFT code. rev-vdW-DF2 made the structures and vibrations, from starts that learned potentials proposed, and r²SCAN+rVV10, optB88-vdW and RPBE are single points on those structures. optB88-vdW is close kin to rev-vdW-DF2, so their agreement shows little. RPBE has no dispersion, so it binds large fragments too weakly, to the slab and to each other. A star marks what is adsorbed. Energies are electronic, with no zero-point energy unless they say so. PET-MAD ran with D3 dispersion. The slab is Ta27Si60, with its lowest 45 atoms held, in a cell of 1.53 nm² by 27.5 Å, with a dipole correction. Its k-mesh is 2×2 shifted for structures and 3×3 shifted for energies, which are extrapolated from a Gaussian smearing of 0.2 eV. Each energy had a search for lower electronic states. rev-vdW-DF2's also tested for a magnet, and the other methods have spin only where it found one. In a bond or a structure the slab's atoms are marked (s) and the layer's (l), and z is from the slab's highest atom under the layer alone. Atoms count as bonded within 1.22 times the sum of their covalent radii plus 0.1 Å, and hollows of different stacking aren't told apart. Wavenumbers are with the slab held still, so by the reduced mass the stretch of a bond to one of its atoms is too low, by up to about half where that atom is much the lighter. The layer is held still too, so the stretch of a heavy atom's bond to one of its light atoms can be several times too low. The layer serves as the surface. Its atoms stay near their places in the lowest arrangement found in which all touch the slab, and none of the slab's moves by over about 1.8 Å. Each energy is taken against that layer alone. Whatever the equation names is added to the whole layer. Whether such a layer would form, or last at a process's temperature, isn't tested here. Each reactant and product is at its lowest found, in a cell of its own with the whole layer.", "the_layer_alone_in_rev-vdW-DF2": {"copies_by_their_bonds": {"Si to 1 Si": 7, "Si to 1 Si and 1 Ta": 4, "Si to 2 Si and 1 Ta": 4, "Si to 3 Si and 1 Ta": 3, "no bond to the slab": 2, "Si to 1 Si and 2 Ta": 2, "Si to 3 Si and 2 Ta": 1, "Si to 2 Si and 2 Ta": 1}, "contacts_of_bonding_length_between_copies": {"Si–Si": 36}, "it_rebuilds_the_face": "It moves atoms of the slab by up to about 1.6 Å."}, "search": "The learned potential PET-MAD began 18 scans and 40 guesses with the bonds half made, and refined the lowest. DFT tried 3 of its lowest paths, and a lower one may exist. Moves between sites are taken to be faster than the step.", "known_errors": ["Against 15 barriers of small molecules on Ru, Rh, Ir and NiAl, derived from measurements (three are those of functionals that match molecular beams, one of them RPBE), the mean absolute error was 0.41 eV (46% of the mean size) in rev-vdW-DF2, 0.50 (55%) in r²SCAN+rVV10, 0.35 (39%) in optB88-vdW and 0.16 (18%) in RPBE. On average rev-vdW-DF2 put the 7 from the gas 0.56 eV (77%) too low, the 5 splittings on the surface 0.29 eV (31%) too low and the 3 recombinations 0.28 eV (22%) too high. In rev-vdW-DF2, 29 differences between them of over 0.2 eV (0.87 on average) were 58% off, and 86% had the right sign. So rev-vdW-DF2 missed our pass mark (0.2 eV and 25%, with differences under 50% off and 85% right in sign). RPBE met it. Trends between faces are barely tested. No measured case had a halogen, a precursor or a large ligand, or was on Mo or a silicide.", "That check is of clean faces. Among spectators only two values were checked, water's binding among O on Ru and CO's barrier to burning among O on Rh (with 0.44 of a layer, against the measured 0.5), and the mean absolute error was 0.18 eV (20% of the mean size) in rev-vdW-DF2, 0.33 (37%) in r²SCAN+rVV10, 0.18 (21%) in optB88-vdW and 0.27 (30%) in RPBE. These are too few for a pass.", "A lower arrangement may exist. A fragment that is no step's reactant has seldom had such a start.", "Of 161 random states and tops on covered faces, a search twice as long from another seed found one lower by over 0.1 eV for 29 (18%), by 1.12 eV at most, and only a higher one for 25. It found one for 1 of the 2 that had none.", "In 14 random cases with no spin in the narrower cells, VASP's r²SCAN+rVV10 gave the saddles' heights over their two ends within 0.008 eV of this program's on average (1.0% of their mean size), and 0.04 eV at worst."], "outcome": "The top is a saddle that was converged on DFT's forces, with a negative curvature along its mode. DFT relaxations from its two sides gave the structures before and after it. Those could stop at 0.05 eV/Å, so either may be a shelf and no true minimum.", "top_above_the_reactants_eV": {"covered": {"r²SCAN+rVV10": 0.37, "optB88-vdW": 0.49, "RPBE": 0.46}}, "top_above_the_free_molecule_eV": {"covered": {"r²SCAN+rVV10": -2.37, "optB88-vdW": -1.93, "RPBE": -1.08, "signs": "agree"}, "clean": {"rev-vdW-DF2": -2.27, "r²SCAN+rVV10": -2.54, "optB88-vdW": -2.18, "RPBE": -1.32}}, "top_above_the_products_eV": {"covered": {"r²SCAN+rVV10": 0.79, "optB88-vdW": 0.72, "RPBE": 0.7}, "clean": {"rev-vdW-DF2": 0.98, "r²SCAN+rVV10": 1.06, "optB88-vdW": 0.93, "RPBE": 0.76}}, "reaction_energy_eV": {"covered": {"r²SCAN+rVV10": -0.42, "optB88-vdW": -0.23, "RPBE": -0.25, "signs": "agree"}}, "rise_of_the_top_from_the_clean_face_eV": {"r²SCAN+rVV10": 0.18, "optB88-vdW": 0.25, "RPBE": 0.24, "signs": "agree"}, "rates": {"about": "By transition-state theory, at kT/h over the highest in free energy of the top and the two sides, with no tunnelling, diffusion or count of equivalent paths. Where two fragments meet, a constant is per site, and is to be multiplied by both coverages. The adsorbate's atoms vibrate harmonically on a rigid slab, with imaginary modes and those under 50 cm⁻¹ raised to that, which understates the entropy of what is loosely bound. They leave out the layer's own vibrations and the entropy of its arrangements.", "°C": [200, 300, 400], "forward": {"rev-vdW-DF2_zero_point_change_to_the_top_eV": -0.02, "rev-vdW-DF2_prefactor_over_the_top_at_300_°C_per_s": "4.3e+12", "log10_rate_constant_per_s": {"rev-vdW-DF2": [8.7, 9.4, 9.9], "r²SCAN+rVV10": [8.9, 9.5, 10.0], "optB88-vdW": [7.6, 8.5, 9.1], "RPBE": [8.0, 8.8, 9.4], "range": [1.3, 1.0, 0.9], "range_without_RPBE": [1.3, 1.0, 0.9]}}, "backward": {"rev-vdW-DF2_zero_point_change_to_the_top_eV": -0.02, "rev-vdW-DF2_prefactor_over_the_top_at_300_°C_per_s": "6.6e+12", "log10_rate_constant_per_s": {"rev-vdW-DF2": [5.9, 7.1, 8.0], "r²SCAN+rVV10": [4.6, 6.0, 7.1], "optB88-vdW": [5.4, 6.7, 7.6], "RPBE": [5.5, 6.8, 7.7], "range": [1.3, 1.1, 0.9], "range_without_RPBE": [1.3, 1.1, 0.9]}}, "from_the_gas": {"about": "Of an ideal gas that is trapped at every collision, and then either leaves or takes this step, on 15 sites a nm².", "collisions_per_site_and_s_at_10_Pa": [4800.0, 4400.0, 4000.0], "log10_chance_per_collision": {"rev-vdW-DF2": [0.0, 0.0, 0.0], "r²SCAN+rVV10": [0.0, 0.0, 0.0], "optB88-vdW": [0.0, 0.0, 0.0], "RPBE": [0.0, 0.0, 0.0], "range": [0.0, 0.0, 0.0], "range_without_RPBE": [0.0, 0.0, 0.0]}}}, "in_rev-vdW-DF2": {"apart": {"SiI2*": "Si to 2 Si", "I*": "I to 1 Si", "SiI*": "Si to 3 Si"}, "along_the_path": {"before": {"eV_against_the_top_on_the_structures_mesh": -0.14, "parting_I1–Si2_Å": 2.54, "bonded": "Si to 2 Si"}, "top": {"eV_against_the_top_on_the_structures_mesh": 0.0, "parting_I1–Si2_Å": 3.15, "bonded": "I to 1 Si; Si to 3 Si"}, "after": {"eV_against_the_top_on_the_structures_mesh": -0.56, "parting_I1–Si2_Å": 4.79, "bonded": "I to 1 Si; Si to 3 Si"}}, "at_the_top": {"bonds_to_the_slab_Å": {"I1–Si(l)": [2.62], "Si2–Si(l)": [2.37, 2.39, 2.89]}, "own_bonds_Å": {"Si2–I3": 2.5}, "bader_charge_e": -0.4, "bader_charges_e": {"I1": -0.37, "Si2": 0.38, "I3": -0.41}, "work_function_eV": {"the_layer_alone": 4.69, "with_it": 4.61}, "wavenumbers_cm-1": "61i 26 32 38 58 87 117 316 361", "structure_Å": "I1 0.00 0.00 4.01; Si2 2.46 1.35 2.58; I3 2.82 3.24 4.18; Si(l) -0.48 -0.80 1.57; Si(l) 4.98 1.10 1.19; Si(l) 1.08 1.85 0.70; Si(l) 3.67 -0.64 2.13"}}, "doubts": ["Some of these results are doubtful; see the notes after them."], "notes_on_the_results": {"doubts": ["SiI2* moves distant atoms of the slab or the layer by up to 0.47 Å, so its energy may include a change of the face itself.", "I* moves distant atoms of the slab or the layer by up to 0.74 Å, so its energy may include a change of the face itself.", "I* on the clean face moves an atom of the slab by 1.39 Å, so it doesn't simply lie on the face as that was cut.", "SiI* moves distant atoms of the slab or the layer by up to 0.49 Å, so its energy may include a change of the face itself.", "The layer itself may not last. In rev-vdW-DF2 a structure of it in which a copy rose out of contact with the slab lay 0.34 eV lower, and was set aside."]}, "run_times": ["a search for a fragment's layers with the learned potential PET-MAD (120 atoms): 3,167 s on 16 vCPUs (AMD EPYC).", "anneals by molecular dynamics, and relaxations with a learned potential, and not DFT (111 atoms): 125 s on one shared H100.", "relaxations with a learned potential, and not DFT (111 atoms): 2 s on one shared H100.", "rev-vdW-DF2 relaxation of a slab in our DFT code, 5 runs (111 atoms): 98 to 181 s each on 16 vCPUs (AMD EPYC).", "rev-vdW-DF2 single point on a slab in our DFT code, with a search for lower electronic states, 4 runs (111 to 114 atoms): 49 to 804 s each on 16 vCPUs (AMD EPYC, Intel Xeon).", "a search for a fragment's poses with the learned potential PET-MAD (114 atoms): 617 s on 16 vCPUs (AMD EPYC).", "a search for a step's saddles with the learned potential PET-MAD (114 atoms): 1,556 s on 16 vCPUs (Intel Xeon).", "rev-vdW-DF2 search for a saddle and its ends in our DFT code, with the learned potential PET-MAD choosing the steps (114 atoms): 1,300 s on 16 vCPUs (AMD EPYC).", "r²SCAN+rVV10 single point on a slab in our DFT code, with a search for lower electronic states, 2 runs (111 to 114 atoms): 284 to 671 s each on 16 vCPUs (AMD EPYC, Intel Xeon).", "optB88-vdW single point on a slab in our DFT code, with a search for lower electronic states, 2 runs (111 to 114 atoms): 112 to 129 s each on 16 vCPUs (Intel Xeon).", "RPBE single point on a slab in our DFT code, with a search for lower electronic states, 2 runs (111 to 114 atoms): 83 to 122 s each on 16 vCPUs (AMD EPYC).", "rev-vdW-DF2 force constants of an adsorbate by finite differences in our DFT code (114 atoms): 513 s on 16 vCPUs (Intel Xeon)."]}